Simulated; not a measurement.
{"material": "A free film of antipolar orthorhombic (Pbca) HfO2 with (100) faces, 6 layers of cations thick, at its crystal's own lattice, with 1 × (NH3 taken up) on each face of the cell", "series": ["A free film of antipolar orthorhombic (Pbca) HfO2 with (100) faces, 6 layers of cations thick, at its crystal's own lattice, with both faces ended alike. What changes is the ending.", "A free film of HfO2 with faces that come from the fluorite cube's {100}, 6 layers of cations thick, at its crystal's own lattice, with 1 × (NH3 taken up) on each face of the cell. What changes is the phase and its face.", "A free film of a compound in the phase antipolar orthorhombic (Pbca) with (100) faces, 6 layers of cations thick, at its crystal's own lattice, with 1 × (NH3 taken up) on each face of the cell. What changes is the compound.", "A free film of antipolar orthorhombic (Pbca) HfO2 with (100) faces, 6 layers of cations thick, at its crystal's own lattice, with n × (NH3 taken up) on each face of the cell. What changes is the number n."], "method": "Plane-wave PAW DFT in VASP 6.6.1, with static nuclei and a 600 eV cutoff, on a neutral periodic film of Hf12O24H6N2 with 14 Å of vacuum and a dipole correction. It was cut from the crystal's r²SCAN+rVV10 structure (indexed on a cell of 9.976, 5.215 and 5.042 Å at 90.0°, 90.0° and 90.0°), with a face of 5.042 × 5.215 Å at 90.0°. Energies are on a 2×2 k-mesh that is shifted off Γ. Levels are on a 2×2 one with Γ, which can miss a band's edge, and so are HSE06's energies, as differences from r²SCAN+rVV10's. One-shot HSE06 is HSE06's energy and levels on r²SCAN+rVV10's orbitals, without self-consistency. There is no vibrational energy, substrate or electrode. The learned potential PET-MAD, with an electrostatic term of ours, relaxed 660 arrangements of a face on 2 cuts of the crystal, with the inside held, and then 48 whole films. It also relaxed 1 start made from the forms that like films take at another thickness or strain, in a smaller cell or in a like compound. With steps from PET-MAD, r²SCAN+rVV10 relaxed 2 structures, and this is the lowest that keeps the phase. The others ended +0.14 eV from it. No larger cell was searched, and no other phase unless this film or a like one fell into it. Every atom was free, with no symmetry. The other functionals' values are single points on that structure and on its crystal's. By our own marks, a film keeps its phase if at most a twentieth of its middle layers' bonds break, as few are new, and as vectors they lie within 0.35 Å of the crystal's on average. A bond that moves by over 1.2 Å counts as broken.", "known_errors": ["r²SCAN+rVV10's adsorption energies of water, with no vibrations, against 10 heats measured on oxides' powders: 39% off on average (our mark is 25%), and 10 are too large in size; the changes between them are 59% off (mark 50%), and 26 of 33 go the right way. This missed our marks.", "r²SCAN+rVV10's adsorption energies of water and ammonia, with no vibrations, against 6 from thermal desorption off single faces of TiO2 and MgO: 24% off on average (our mark is 25%), and 5 are too large in size; the changes between them are 40% off (mark 50%), and 6 of 6 go the right way. This met our marks.", "r²SCAN+rVV10's surface energies with water, against 7 measured on powders: 62% off on average (our mark is 25%), and 0 are too large in size; the changes between them are 92% off (mark 50%), and 13 of 17 go the right way. This missed our marks.", "The crystals' ionisation energies in HSE06, one-shot or self-consistent, against 9 from photoemission on oxides and GaN: 7% off on average (our mark is 10%), and 3 are too large in size; the changes between them are 71% off (mark 50%), and 24 of 27 go the right way. This missed our marks.", "A search with twice the effort, from another seed, found a lower form, by over 0.02 J/m², in 3 of 34 films with an ending or moved ions that keep their phase. The largest gain was 0.09 J/m², or 8% of their mean surface energy.", "The records give the forms so found, but a film with no such start may have missed as much.", "With hydrogen on the faces, the levels depend on which of several nearly tied arrangements is lowest. In 33 of our first 94 watered films with several forms, those within 0.1 eV of each other differed by over 0.5 eV in the vacuum's step, and by up to 1.9 eV, or 30% of an ionisation energy.", "In PBEsol, Quantum ESPRESSO's energies for each area differ from VASP's by 1.1% on average, in 82 of our bare films.", "On average over the 348 of our bare HfO2 films that had both, one-shot HSE06 differs from self-consistent HSE06 by 0.3% in the energy for each area, +0.05 eV (+0.6%) in the ionisation energy and +0.13 eV (+2.5%) in the gap.", "Another code, our DFT code, with its own PAW files, puts the polar, antipolar and tetragonal crystals' r²SCAN+rVV10 energies over the monoclinic's within 2.1 meV per cation of VASP's, and within 3.5%."], "doubts": ["Some of these results are doubtful; see the notes after them."], "thickness_at_the_crystal's_density_nm": 1.5, "r²SCAN+rVV10_phase": "Of the 40 bonds that its middle has as cut, it has broken 0, and it has made 0 new. As vectors they lie 0.02 Å from the crystal's. The coordination there is 6.9. So it keeps its phase.", "energies": {"about": "The film's energy over that of its crystal and the gases, for the area of its two faces, so it's their mean. The cell takes up 2 NH3, as free molecules at 0 K.", "surface_energy_J_per_m2": {"r²SCAN+rVV10": 1.293, "r²SCAN": 1.142, "PBEsol": 0.98, "LDA": 0.971, "one-shot HSE06": 1.085, "HSE06": 1.076, "spread_as_percent_of_the_main_value": 25}, "the_compound's_usual_phase": "monoclinic (P2₁/c)", "the_film's_energy_over_that_phase's_crystal_and_the_gases_meV_per_cation": {"r²SCAN+rVV10": 377.6, "r²SCAN": 356.5, "PBEsol": 310.3, "LDA": 294.5, "one-shot HSE06": 353.7, "HSE06": 352.2}, "its_own_crystal's_part_of_that_meV_per_cation": {"r²SCAN+rVV10": 24.0, "r²SCAN": 44.1, "PBEsol": 42.3, "LDA": 28.9, "one-shot HSE06": 56.9, "HSE06": 57.8}, "coverage": "3.80 × (NH3 taken up) per nm²", "energy_of_the_change_from_the_bare_film_eV": {"for": "each (NH3 taken up)", "r²SCAN+rVV10": -1.769, "r²SCAN": -1.592, "PBEsol": -1.59, "LDA": -1.965, "one-shot HSE06": -1.432, "HSE06": -1.436, "methods_agree_on_the_sign": "yes"}}, "r²SCAN+rVV10_stress": {"about": "The film's stress beyond its crystal's, as the mean of its two faces. It's positive where a face would shrink, and x is along the cell's first axis.", "surface_stress_N_per_m": {"xx": -2.35, "yy": 0.35, "xy": 0.0}}, "levels_eV": {"the_top's_vacuum_over_the_bottom's": {"r²SCAN+rVV10": 0.01, "r²SCAN": 0.01, "PBEsol": 0.01, "LDA": 0.01, "HSE06": 0.01}, "about_the_edges": "Against the vacuum beside each face. The film's own edges are its last filled and first empty levels, wherever in the film they lie. The crystal's edges are those of the bulk, placed by the mean potential at the middle layers' cations, so they leave out surface states and confinement.", "the_film's_own_edges": {"r²SCAN+rVV10": {"top": {"ionisation_energy": 5.43, "electron_affinity": 0.93}, "bottom": {"ionisation_energy": 5.42, "electron_affinity": 0.92}, "gap": 4.5}, "one-shot HSE06": {"top": {"ionisation_energy": 6.18, "electron_affinity": 0.68}, "bottom": {"ionisation_energy": 6.17, "electron_affinity": 0.67}, "gap": 5.5}, "HSE06": {"top": {"ionisation_energy": 6.12, "electron_affinity": 0.8}, "bottom": {"ionisation_energy": 6.11, "electron_affinity": 0.79}, "gap": 5.33}}, "the_crystal's_edges": {"r²SCAN+rVV10": {"top": {"ionisation_energy": 5.84, "electron_affinity": 0.92}, "bottom": {"ionisation_energy": 5.83, "electron_affinity": 0.91}, "gap": 4.92}, "one-shot HSE06": {"top": {"ionisation_energy": 6.6, "electron_affinity": 0.42}, "bottom": {"ionisation_energy": 6.59, "electron_affinity": 0.41}, "gap": 6.18}, "HSE06": {"top": {"ionisation_energy": 6.56, "electron_affinity": 0.47}, "bottom": {"ionisation_energy": 6.55, "electron_affinity": 0.46}, "gap": 6.09}}, "change_in_the_crystal's_ionisation_energy_from_the_bare_film_as_the_faces'_mean": {"r²SCAN+rVV10": -2.15, "one-shot HSE06": -2.15, "HSE06": -2.18, "methods_agree_on_the_sign": "yes"}}, "r²SCAN+rVV10_structure": {"about": "Coordinations are Hoppe's effective ones, with their weighted bond lengths. An anion's charge is Bader's, with its hydrogens'. A face's anions are those down to 1.2 Å under its outer layer of cations.", "space_group_within_0.05_A": "P2_1", "its_cut_leaves_two_like_faces": true, "the_crystal": {"coordination": 6.9, "bond_A": 2.132, "bader_charge_e": 2.66, "anions": ["8 O on 3 cations at 2.10 Å, -1.32 e", "8 O on 4 cations at 2.17 Å, -1.34 e"]}, "layers_of_cations_from_the_top": {"coordination": [6.1, 6.8, 6.9, 6.9, 6.8, 6.1], "bond_A": [2.107, 2.129, 2.134, 2.134, 2.129, 2.107], "bader_charge_e": [2.58, 2.65, 2.66, 2.66, 2.65, 2.58]}, "spacings_between_them_A": [2.258, 2.691, 2.297, 2.691, 2.258], "their_changes_from_the_crystal's_percent": [-1.8, 0.1, -0.1, 0.1, -1.8], "each_face's_anions_and_any_foreign_ones_inside": {"top": ["1 NH3 on 1 cation at 2.30 Å, +0.07 e", "2 O on 2 cations at 2.00 Å, -1.27 e", "2 O on 4 cations at 2.21 Å, -1.36 e"], "bottom": ["1 NH3 on 1 cation at 2.30 Å, +0.07 e", "2 O on 2 cations at 2.00 Å, -1.27 e", "2 O on 4 cations at 2.21 Å, -1.36 e"]}, "cell_A": [[5.042, 0.0, 0.0], [0.0, 5.215, 0.0], [0.0, 0.0, 31.8]], "fractional_positions": {"H": "0.7490 0.9114 0.7792; 0.4477 0.9206 0.7596; 0.6348 0.6555 0.7518; 0.8664 0.1558 0.2482; 0.0538 0.4209 0.2405; 0.7527 0.4119 0.2208", "N": "0.6356 0.8533 0.7547; 0.8658 0.3536 0.2453", "O": "0.0971 0.1651 0.7240; 0.5917 0.3637 0.7227; 0.0030 0.7322 0.6667; 0.5038 0.7695 0.6650; 0.4987 0.2427 0.6473; 0.9978 0.2525 0.6467; 0.3719 0.6210 0.5914; 0.8744 0.8716 0.5911; 0.3699 0.1200 0.5655; 0.8686 0.3751 0.5654; 0.5023 0.7359 0.5075; 0.0026 0.7594 0.5074; 0.4984 0.2594 0.4926; 0.9986 0.2359 0.4925; 0.6324 0.8751 0.4347; 0.1311 0.6200 0.4346; 0.6266 0.3716 0.4089; 0.1293 0.1209 0.4086; 0.5033 0.7525 0.3534; 0.0023 0.7427 0.3528; 0.9973 0.2695 0.3351; 0.4980 0.2323 0.3333; 0.9093 0.8639 0.2773; 0.4039 0.6651 0.2761", "Hf": "0.7610 0.0627 0.6944; 0.2627 0.4392 0.6891; 0.7483 0.5420 0.6209; 0.2470 0.9564 0.6206; 0.2447 0.4606 0.5362; 0.7453 0.0350 0.5361; 0.7557 0.5351 0.4639; 0.2563 0.9607 0.4639; 0.2541 0.4565 0.3794; 0.7527 0.0421 0.3792; 0.2383 0.9393 0.3109; 0.7401 0.5628 0.3056"}}, "notes_on_the_results": {"doubts": ["The bare film that its change counts from is only metastable, 0.37 J/m² over one that has left the phase, in r²SCAN+rVV10."]}, "run_times": ["a crystal's r²SCAN+rVV10 relaxation in VASP, with steps from PET-MAD, 2 runs (12 to 24 atoms): 473 to 482 s each on 16 vCPUs (AMD EPYC).", "a search of the faces with the learned potential PET-MAD, 7 runs (36 to 44 atoms): 131 to 278 s each on 16 vCPUs (AMD EPYC, Intel Xeon).", "a film's r²SCAN+rVV10 relaxation in VASP, with steps from PET-MAD, 9 runs (36 to 44 atoms): 342 to 1,116 s each on 16 vCPUs (AMD EPYC).", "relaxations with the learned potential PET-MAD, 10 runs (36 to 44 atoms): 21 to 121 s each on 8 vCPUs (AMD EPYC, Intel Xeon).", "a film's single points in VASP, in r²SCAN+rVV10, r²SCAN, PBEsol and the LDA, with Bader's charges by critic2, 2 runs (36 to 44 atoms): 494 to 568 s each on 16 vCPUs (AMD EPYC).", "a film's one-shot HSE06 single point in VASP, after one in r²SCAN+rVV10, 2 runs (36 to 44 atoms): 306 to 390 s each on 16 vCPUs (AMD EPYC).", "a film's HSE06 single point in VASP, after one in r²SCAN+rVV10, 2 runs (36 to 44 atoms): 1,150 to 2,096 s each on 32 vCPUs (AMD EPYC, Intel Xeon).", "a crystal's single points in VASP, in r²SCAN+rVV10, r²SCAN, PBEsol and the LDA, with Bader's charges by critic2 (24 atoms): 301 s on 8 vCPUs (AMD EPYC).", "a crystal's one-shot HSE06 single point in VASP, after one in r²SCAN+rVV10, 2 runs (24 atoms): 127 to 238 s each on 16 vCPUs (AMD EPYC, Intel Xeon).", "a crystal's HSE06 single point in VASP, after one in r²SCAN+rVV10, 3 runs (12 to 24 atoms): 583 to 3,796 s each on 32 vCPUs (AMD EPYC).", "a crystal's single points in VASP, in r²SCAN+rVV10, r²SCAN, PBEsol and the LDA, with Bader's charges by critic2, 2 runs (12 to 24 atoms): 176 to 325 s each on 16 vCPUs (AMD EPYC).", "a crystal's one-shot HSE06 single point in VASP, after one in r²SCAN+rVV10 (12 atoms): 135 s on 8 vCPUs (AMD EPYC).", "a molecule's r²SCAN+rVV10 relaxation in VASP, and its single points in the other functionals (4 atoms): 344 s on 16 vCPUs (Intel Xeon)."]}